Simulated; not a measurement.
{"formula": "Tl2ZnCl4", "space_group": "P2_1/m", "property": "spin–orbit splittings at the band edges", "method": {"name": "r²SCAN with spin–orbit coupling", "program": "dft", "known_error": "In our tests on 11 semiconductors with no atom heavier than tellurium, r²SCAN's split-off energies were typically 5% under the measured ones (in Carrier and Wei, arXiv:cond-mat/0403409), while its gaps are usually too narrow, and its spin splittings have had only one test against measurement (Sakano et al., arXiv:1205.3005)."}, "notes": ["The bands, and so the gap, were made self-consistent with spin–orbit coupling, with no atom moved.", "The crystal has an inversion, which with time reversal keeps every level twofold, so no band's spins are split.", "Coordinates of k are in the reciprocal axes of the conventional cell.", "The remaining notes are on the crystal's structure and ground state.", "Without spin–orbit coupling, the gap in r²SCAN+rVV10 of a halide of Tl or Pb is typically about 10% too narrow.", "With spin–orbit coupling a gap in r²SCAN+rVV10 is usually too narrow, so it needn't be nearer the real one than the gap without."], "values": {"r²SCAN_gap_without_the_coupling_eV": 4.0, "r²SCAN_gap_with_the_coupling_eV": 3.7, "valence_top_at": "near k = (0.5, 0, −0.08)", "conduction_bottom_at": "near k = (0.5, 0.29, 0)", "valence_spin_splitting_meV": 0, "valence_spin_splitting_coefficient_α_eV_Å": 0, "conduction_spin_splitting_meV": 0, "conduction_spin_splitting_coefficient_α_eV_Å": 0}, "structure": {"cell": {"a": 6.57, "b": 6.9, "c": 9.131, "beta": 110.53}, "sites": [["Tl", "2e", 0.1862, 0.25, 0.4103], ["Tl", "2e", 0.3125, 0.25, 0.972], ["Zn", "2e", 0.6948, 0.25, 0.7762], ["Cl", "2e", 0.864, 0.25, 0.0409], ["Cl", "2e", 0.9316, 0.25, 0.6498], ["Cl", "4f", 0.4695, 0.5075, 0.7084]], "relaxed_in": "r²SCAN+rVV10", "starting_structure": "a calculated one from the Open Quantum Materials Database"}, "ground_state": {"method": "r²SCAN+rVV10", "program": "dft", "energy_above_hull_meV_per_atom": 0, "magnetic_order": "none"}, "notes_on_the_results": {"notes": ["Without the coupling, neither edge is a threefold level that lies clear of the other bands, so no split-off energy is given.", "The remaining notes are on the crystal's structure and ground state.", "The crystal's relaxation began in space group P2_1 with 14 atoms in the primitive cell, and ended within 0.03 Å of the higher symmetry of space group P2_1/m."]}, "run_times": {"this_property": ["r²SCAN single point, 2 runs (14 atoms): 27 s (24 k-points) and 58 s (96 k-points) on 4 vCPUs (Intel Xeon).", "r²SCAN single point with band energies (14 atoms, 24 k-points, bands at 86 k-points): 16 s on 16 vCPUs (Intel Xeon).", "r²SCAN single point with band energies, 2 runs (14 atoms, 24 k-points): 14 s (bands at 10 k-points) and 53 s (bands at 26 k-points) on 4 vCPUs (Intel Xeon).", "r²SCAN+SOC single point with band energies (14 atoms, 24 k-points, with a search for the band edges over many further k-points): 71 s on 16 vCPUs (Intel Xeon).", "Together these used 33 vCPU-minutes."]}}